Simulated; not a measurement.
{"formula": "Y2CoCuC", "space_group": "P4/mmm", "property": "optical response and colour of a metal", "method": {"name": "r²SCAN", "program": "dft", "known_error": "In our tests on 21 metals, its reflectance near 633 nm missed the measured one by 4 percentage points in the median, but by 19 to 28 in copper, TiN and AuAl₂, and in an earlier test by 38 in VN."}, "notes": ["The spectrum is that of independent particles, without local fields or spin–orbit coupling. The free electrons' damping isn't calculated, but taken as 0.1 eV. The transitions between bands are smeared by 0.1 eV, and their lifetimes, which would smooth peaks and dips, are left out.", "A reflectance is a flat surface's at normal incidence, and the colour is that of its mirror reflection in daylight. They and ε are means over polarisations. The film is free-standing and has that mean ε, and the sunlight is AM1.5G. The sphere is far smaller than the wavelength, and a value for a range is a mean over photon energy. The dip is the lowest clear local minimum from 390 to 750 nm, and its place is only rough.", "r²SCAN puts the filled d bands of Cu too high, so any transitions from them begin too low, in a true metal by some tenths of an eV. These are the figures of the magnetic order that is given, and can change much with that order. The plasma energy and colour can be far off if the moments are false.", "The lowest plasmon is taken as the first energy at which ε₁ rises through zero with an ε₂ under 2, or under 5 if that zero is sharp. The strongest peak of energy loss can lie far higher. Over 8 eV ε₁ often grazes zero, so the plasmon can be many eV wide, and another zero could have counted. Its energy hasn't been tested against measurement.", "The remaining notes are on the crystal's structure and ground state.", "r²SCAN puts the magnetic metals Cr, Fe and Co too low in energy beside many of their compounds, so one that has been made can seem unstable, most of all where that element is among its competing phases."], "caution": "The crystal's structure or ground state is in some doubt; see the notes after the results.", "values": {"unscreened_plasma_energy_of_free_electrons_eV": 3.14, "least_unscreened_plasma_energy_over_polarisations_eV": 3.0, "polarisation_of_plasmon_and_onset": "along c", "lowest_plasmon_eV": 13.53, "interband_onset_eV": null, "reflectance_percent": {"450 nm": 47, "550 nm": 44, "633 nm": 44, "650 nm": 44}, "permittivity_at_633_nm": {"ε1": 2.7, "ε2": 14}, "dip_in_reflectance": {"wavelength_nm": 560, "reflectance_percent": 43}, "interband_ε2": {"0.5 eV": 53, "0.75 eV": 25, "1 eV": 20, "1.25 eV": 16, "1.5 eV": 17, "2 eV": 14, "3 eV": 11, "5 eV": 6.2}, "colour_CIELAB": {"L*": 73, "a*": -1, "b*": -3, "C*": 3}, "sunlight_absorbed_by_an_opaque_piece_percent": 49, "daylight_through_a_10_nm_film_percent": 31, "width_of_hyperbolic_range_eV": 0.0, "absorption_of_a_small_sphere_in_water_um2_per_um3": {"400 to 700 nm": 17, "700 to 1350 nm": 8.3}, "mean_interband_ε2_from_800_to_2500_nm": 23}, "structure": {"cell": {"a": 4.944, "c": 3.588}, "sites": [["Y", "2e", 0, 0.5, 0.5], ["Co", "1a", 0, 0, 0], ["Cu", "1c", 0.5, 0.5, 0], ["C", "1b", 0, 0, 0.5]], "relaxed_in": "r²SCAN", "starting_structure": "a calculated one from the Open Quantum Materials Database"}, "ground_state": {"method": "r²SCAN", "program": "dft", "energy_above_hull_meV_per_atom": 1, "magnetic_order": "antiferromagnetic"}, "notes_on_the_results": {"notes": ["The free electrons' plasma energy is 3.14 eV (3.0 across c and 3.4 along c). The plasmon is given for light polarised along c, where the crystal conducts best. That polarisation's ε₁ first rises through zero at 1.28 eV, but with an ε₂ of 23 that is too damped to count as a plasmon. The lowest zero that is sharp, or has little loss, is the plasmon at 13.53 eV.", "For light polarised along c, the ε₂ of the transitions between bands is already over 1 at 0.3 eV, the lowest energy that is looked at, so no onset is given. A clear window, in which it stays under 1 just above the plasmon, is looked for only where the plasmon lies under 5 eV.", "At 633 nm, by axis, ε is 4.8 + 11i across c and −1.5 + 19i along c. Depending on the polarisation, it reflects 39% across c and 54% along c, a contrast of 15 points.", "The absorption of a small sphere of it in water has no strong, clear peak between 0.5 and 5 eV, but rises to 76 μm² per μm³ by 5 eV. The sphere's plasmon needs ε₁ near −3.5 and a small ε₂.", "From 2.21 eV to 4.33 eV, ε₁ is negative for one polarisation and positive for another, and that is the widest of several such stretches. But to count as hyperbolic it has to be larger in size than ε₂ in both, and no such range is 0.05 eV wide. Within that stretch it comes nearest at 2.43 eV, where ε is 5.1 + 13i across c and −7.8 + 19i along c.", "The remaining notes are on the crystal's structure and ground state.", "DFT often gives a metal weak moments that the real one lacks, so this one's may not be real."]}, "run_times": {"this_property": ["r²SCAN single point with independent-particle optics (10 atoms, 490 k-points, 245-point k-mesh for the optics, 146 bands, k·p interpolation between the k-points, spin-polarised): 2.7 min on 4 vCPUs (AMD EPYC)."]}}